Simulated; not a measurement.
{"formula": "CrNi9In2", "space_group": "P4/mmm", "property": "Bader charges", "method": {"name": "r²SCAN, with Bader's analysis of the density", "program": "our DFT code", "known_error": "In our tests on over 100 crystals, our DFT code's and VASP's mean charges of an element differed by 0.01 e in the median, and by about 0.3 e at most, in perchlorates, where our DFT code's match a calculation with all the electrons."}, "notes": ["Sites are numbered by element in the order of the structure's list, and are given only where an element's atoms differ by 0.05 e or more.", "A Bader charge is not an oxidation state: in a salt it's usually smaller, and in an alloy it also counts how the atoms share the space.", "Our own script averages the atoms' charges, and gives any maximum of the density on a bond between two like atoms of a non-metal or metalloid to those atoms.", "Electrons between the atoms, as in an electride, count as an atom's unless the density has a maximum there.", "The remaining notes are on the crystal's structure and ground state.", "r²SCAN puts the magnetic metals Cr, Fe and Co too low in energy beside many of their compounds, so one that has been made can seem unstable, most of all where that element is among its competing phases.", "r²SCAN can give a metal moments that are too large, or that the real one lacks, and can choose the wrong order."], "values": {"mean_charges_e": {"Cr": 0.86, "Ni": -0.21, "In": 0.53}, "charges_of_unlike_sites_e": {"Ni1": -0.22, "Ni2": -0.17, "Ni3": -0.19, "Ni4": -0.24}, "mean_basin_volumes_Å3": {"Cr": 9.8, "Ni": 11.8, "In": 14.0}}, "structure": {"cell": {"a": 3.643, "c": 10.877}, "sites": [["Cr", "1a", 0, 0, 0], ["Ni", "1c", 0.5, 0.5, 0], ["Ni", "2e", 0, 0.5, 0.5], ["Ni", "2h", 0.5, 0.5, 0.3278], ["Ni", "4i", 0, 0.5, 0.1531], ["In", "2g", 0, 0, 0.3281]], "relaxed_in": "r²SCAN", "starting_structure": "a guess, made by putting other elements into a structure that a learned potential had relaxed, and scaling its cell"}, "ground_state": {"method": "r²SCAN", "program": "our DFT code", "energy_above_hull_meV_per_atom": 54, "magnetic_order": "ferrimagnetic"}, "run_times": {"this_property": ["Our DFT code, r²SCAN single point with Bader charges (12 atoms, 784 k-points, spin-polarised): 49 s on 16 vCPUs (AMD EPYC)."]}}